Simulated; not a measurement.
{"formula": "InGeO3", "space_group": "C2/c", "property": "point defect", "of": {"defect": "O vacancy", "site": ["O", "8f", 0.1563, 0.2464, 0.2383]}, "method": {"name": "r²SCAN supercell at one k-point, searched from several starting structures in PBEsol, corrected for its size, and set against HSE06's band edges", "program": "VASP 6.6.1, with our DFT code for the band edges and the permittivity, and pydefect 0.10.1 for the correction", "known_error": "Seven anion vacancies' levels were 0.6 eV from measured ones on average; formation energies were 0.5 eV off for Schottky and Frenkel pairs, nearly all in halides, and a like calculation of neutral oxygen vacancies was 0.8 eV off."}, "notes": ["The remaining notes are on the crystal's structure and ground state.", "The gap of an oxide of Zn, Cd, In or tetravalent Sn in r²SCAN is often half the real one."], "caution": "Some of these results are doubtful; see the notes after them.", "structure": {"cell": {"a": 10.461, "b": 9.669, "c": 5.635, "beta": 104.34}, "sites": [["In", "4e", 0, 0.1067, 0.25], ["In", "4e", 0, 0.6884, 0.25], ["Ge", "8f", 0.2173, 0.4111, 0.3027], ["O", "8f", 0.1118, 0.0614, 0.6218], ["O", "8f", 0.1491, 0.491, 0.5289], ["O", "8f", 0.1563, 0.2464, 0.2383]], "relaxed_in": "r²SCAN", "starting_structure": "a calculated one from the Open Quantum Materials Database"}, "values": {"stable_charges": null, "transition_levels": null, "formation_energy_with_fermi_level_at_valence_band_top_eV": null, "formation_energy_with_fermi_level_in_mid_gap_eV": null}, "ground_state": {"method": "r²SCAN", "program": "our DFT code", "energy_above_hull_meV_per_atom": 134, "magnetic_order": "none"}, "notes_on_the_results": {"notes": ["By its imaginary polar vibration the perfect crystal would distort at 0 K, and these numbers are for the undistorted form.", "Charges from +4 to −2 were calculated, in a supercell of 60 atoms whose images lie 9.7 Å apart. There, at one mean-value k-point, away from Γ, VASP relaxed 14 defect structures with PBEsol, and then, with r²SCAN, the best at each charge that the defect held. A relaxation stops, often at its first step in the second functional, once it is predicted to gain under 4 meV more in the first or 8 meV in the second, and that gain is counted. One that runs out of steps may have up to 50 meV left. The size correction (after Kumagai and Oba) uses a static permittivity taken as 11 to over 200 by axis. In our DFT code's perturbation theory with r²SCAN a polar vibration is imaginary, at 34i cm⁻¹, so the crystal has no static permittivity of its own, and that vibration is taken as real and very soft. Of two sites it is on the one that is lowest at a charge of 0, by 0.50 eV in PBEsol. Its other charges were started only there, and on another site its levels may differ.", "The band edges are HSE06's, by our DFT code, 2.9 eV apart. Aligned by the mean electrostatic potential, HSE06's valence-band top lies 0.37 eV below r²SCAN's, and its conduction-band bottom 0.28 eV above r²SCAN's, whose gap is 2.21 eV with the supercell's settings. Unless it is said below, a deep level stays put while those edges move, so its depth changes by that edge's shift.", "The defect's levels aren't settled, since at a charge of +4 and +3 the whole cell rearranged. Started from the same rearrangement, the perfect supercell gains nothing that matters in PBEsol, so the rearrangement is the defect's own, and reaches too far for this cell.", "The study goes on without counting those runs of the defect, so none of the numbers below is settled. That leaves no calculated state at a charge of +4 and +3, though one there may be stable. It may lie far lower, so any formation energy below may be far too high, and any charge beyond those that were calculated is a guess. Started from the distortion around one of the defect's states, the perfect supercell falls by 0.34 eV in PBEsol, and each state's energy may hold a gain of that kind. As the Fermi level rises through the gap, the defect's charge goes from +2 to 0, then −2. (+2/0) lies 0.99 eV above the valence-band top and 1.87 eV below the conduction-band bottom. It takes more than one electron at once (negative U), and there the charge +1 lies 0.15 eV higher. (0/−2) lies 1.89 eV above the valence-band top and 0.98 eV below the conduction-band bottom. It takes more than one electron at once, but there the charge −1 lies 0.02 eV higher, so near that a negative U isn't shown.", "At a charge of 0, its nearest Ge (at first 1.72 Å away) moves about 0.35 Å inwards, and one Ge and one O have formed a bond of 2.14 Å. At a charge of +2, its nearest Ge (at first 1.72 Å away) moves about 0.45 Å inwards. At a charge of −2, its nearest Ge (at first 1.72 Å away) moves about 0.25 Å inwards.", "Formation energy, not settled: 0.44 eV with the Fermi level in mid-gap (−1.55 eV at the valence-band top and −1.53 eV at the conduction-band bottom), under the conditions of growth that favour the defect most, with a chemical potential, counted from the element at 0 K, of −2.75 eV for O, in equilibrium with elemental Ge, solid In₂O₃ from the Materials Project and solid In₂Ge₂O₇ from the Materials Project. Where the energy is below zero, the defect would form until it had moved the Fermi level. These energies put the crystal 134 meV per atom above its competing phases of other formulas, so it is taken as level with them, which narrows the chemical potentials' range or fixes them.", "At a charge of +2 the defect can capture an electron from the conduction-band bottom, which frees 1.73 eV. Its luminescence isn't settled, since its levels aren't, so these numbers are only for information. The atoms then move, by 7.2 amu^½ Å in mass-weighted distance, and give 0.85 eV to phonons, so the emission peaks at 0.88 eV. Of that relaxation, 0.24 eV is the correction for the cell's size, mostly for the ions' polarisation beyond it. The motion and its forces are only those within the cell. By the forces that set off that motion, the phonons' mean energy is 32 meV, and so the Huang–Rhys factor is 27. That makes the band 0.39 eV wide at half its height in the cold, and 0.52 eV at 300 K. The two states' parabolas cross 0.23 eV up, which is the classical barrier to capture without light. Any error in HSE06's gap passes into these energies. This capture is at the level (+2/+1), 1.14 eV above the valence-band top and 1.73 eV below the conduction-band bottom. That isn't among the levels above, since the state at a charge of +1 misses being stable by 0.15 eV where it comes nearest. In that state, with one unpaired electron and 49% of the atoms' spin on one In, its nearest Ge (at first 1.72 Å away) moves about 0.4 Å inwards, and one Ge and one O have formed a bond of 2.12 Å.", "At a charge of +4 and +3 at least one starting structure didn't settle, or rearranged the whole cell, and is left out. It didn't settle on every site, so a lower one may have been missed.", "These further numbers aren't settled. States at a charge of +4 and +3 aren't counted, since the whole cell rearranged. If they are counted, then by r²SCAN's own states, at +4, +3, +2, +1, 0, −1 and −2, (+4/0) lies 1.20 eV above the valence-band top, and the uncounted state at a charge of +3 misses being stable by 0.88 eV."]}, "run_times": {"this_property": ["Our DFT code, r²SCAN single point (20 atoms, 36 k-points): 19 s on 4 vCPUs (Intel Xeon).", "Our DFT code, r²SCAN single point (20 atoms, 144 k-points): 9 s on 16 vCPUs (Intel Xeon).", "Our DFT code, HSE06 single point (20 atoms, 36 k-points): 77 s on 16 vCPUs (Intel Xeon).", "Our DFT code, r²SCAN single point with band energies (20 atoms, 75 k-points, bands at 4 k-points): 28 s on 4 vCPUs (Intel Xeon).", "Our DFT code, r²SCAN DFPT Γ-point phonons, permittivity and Born charges with their ground state (20 atoms, 60 k-points, further k-points of its own for the field's response): 2.9 min on 16 vCPUs (Intel Xeon).", "pydefect, finite-size charge corrections, 19 runs: 2 to 4 s each on 4 vCPUs (Intel Xeon), summing to 53 s.", "Its runs, timed or not, include those on the perfect crystal, and any on an element, but not those behind its hull of competing phases."]}}